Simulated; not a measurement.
{"series": "A film of tetragonal (P4mm) BaTiO₃ (001), 17 cation planes thick, ending in TiO₂, at the polar bulk's lattice, between SrO-ended SrRuO₃(001) electrodes", "what_changes": "the interlayer, one plane thick, at the top face", "about": "These values are gathered from the members' own records, and the series may have further members that aren't given here. A pair of members is compared in the methods that have both. The methods disagree on it if two put it in opposite orders, each by more than any stated margin, and it's otherwise too close to tell if one is within that margin. Signs are counted likewise. A percentage is null where the mean size is within the margin. Agreement between methods doesn't show that they're right.", "quantities": [{"quantity": "the electron barrier at the top electrode, with the polarisation pointing towards it, with HSE06's band edges, in eV", "methods_and_checks": ["Each is a shorted, periodic stack at 0 K, relaxed in r²SCAN+rVV10 in VASP from one domain, with interfaces that the learned potential PET-MAD proposed. The other methods are single points on that structure. The electrodes are strained onto the film, by amounts and in cells that can differ between members. An alloy is one ordered arrangement. A stack with an electrode of pure Fe, Co or Ni has collinear spin, and any other has no spin, even if it's magnetic. A barrier is the distance from the Fermi level to the film's band edge, extrapolated to its outermost cations along the straight line of the electrostatic potential at its middle's atoms, whose slope is the field. In a polar (001) fluorite that line is fitted with a tail from each face, which falls to 31% a plane, so its field is the one that the middle would have without the faces' distortions. The values with HSE06's edges are r²SCAN+rVV10's, moved by HSE06's shift of the edge in the film's bulk, so for one bulk their changes are r²SCAN+rVV10's own. These ideal interfaces miss our marks against measured ones, which are rough, oxidised and full of defects. Our 52 barriers with HSE06's edges are a mean of 0.6 eV (28%) off, counting three that we couldn't calculate as wholly wrong, and their changes between electrodes 0.47 eV (94%), with 71% of signs right. In GaN the Fermi level always came out too near the valence band, by up to 1.2 eV. In our own tests, HSE06 in the whole stack differed from its edges alone by a mean of 0.15 eV, and by up to 0.7 (25%). An electrode twice as thick moved two stacks' barriers by up to 0.07 eV (3%), and Quantum ESPRESSO matched VASP's PBEsol barriers to a mean of 0.01 eV (under 1%). Faces of nearly the same energy can have very different barriers, and the search can miss a lower one. Between HfO₂, Hf₀.₅Zr₀.₅O₂ and ZrO₂ on one electrode, beyond the usual shift between those films, 30% of the barriers differed by over 0.25 eV (14% of their mean), and the worst by 2.5 eV, which can reverse the change on switching. So such a difference may come from the face that was found, and not from the film or electrode."], "members": [{"member": "Al in place of all the outermost cations", "note": "Polarised downwards: Its polarisation reversed. It has doubts on spin and a band edge that may pin a lower method.", "HSE06's edges on r²SCAN+rVV10's line-up": 1.73}, {"member": "Hf in place of all the outermost cations", "note": "It has doubts on spin and a band edge that may pin a lower method.", "HSE06's edges on r²SCAN+rVV10's line-up": 0.81}, {"member": "Zr in place of all the outermost cations", "note": "It has doubts on spin, carriers that may spill into the film in r²SCAN+rVV10 and a band edge that may pin a lower method.", "HSE06's edges on r²SCAN+rVV10's line-up": 1.07}, {"member": "no change", "note": "It has doubts on spin and a band edge that may pin a lower method.", "HSE06's edges on r²SCAN+rVV10's line-up": 0.78}]}, {"quantity": "the electron barrier at the top electrode, with the polarisation pointing towards it, in eV", "methods_and_checks": ["Each is a shorted, periodic stack at 0 K, relaxed in r²SCAN+rVV10 in VASP from one domain, with interfaces that the learned potential PET-MAD proposed. The other methods are single points on that structure. The electrodes are strained onto the film, by amounts and in cells that can differ between members. An alloy is one ordered arrangement. A stack with an electrode of pure Fe, Co or Ni has collinear spin, and any other has no spin, even if it's magnetic. A barrier is the distance from the Fermi level to the film's band edge, extrapolated to its outermost cations along the straight line of the electrostatic potential at its middle's atoms, whose slope is the field. In a polar (001) fluorite that line is fitted with a tail from each face, which falls to 31% a plane, so its field is the one that the middle would have without the faces' distortions. These ideal interfaces miss our marks against measured ones, which are rough, oxidised and full of defects. Our 52 barriers with HSE06's edges are a mean of 0.6 eV (28%) off, counting three that we couldn't calculate as wholly wrong, and their changes between electrodes 0.47 eV (94%), with 71% of signs right. In GaN the Fermi level always came out too near the valence band, by up to 1.2 eV. In our own tests, HSE06 in the whole stack differed from its edges alone by a mean of 0.15 eV, and by up to 0.7 (25%). An electrode twice as thick moved two stacks' barriers by up to 0.07 eV (3%), and Quantum ESPRESSO matched VASP's PBEsol barriers to a mean of 0.01 eV (under 1%). Faces of nearly the same energy can have very different barriers, and the search can miss a lower one. Between HfO₂, Hf₀.₅Zr₀.₅O₂ and ZrO₂ on one electrode, beyond the usual shift between those films, 30% of the barriers differed by over 0.25 eV (14% of their mean), and the worst by 2.5 eV, which can reverse the change on switching. So such a difference may come from the face that was found, and not from the film or electrode."], "members": [{"member": "Al in place of all the outermost cations", "note": "Polarised downwards: Its polarisation reversed. It has doubts on spin and a band edge that may pin a lower method.", "r²SCAN+rVV10": 1.34, "PBEsol": 0.97, "LDA": 0.91, "RPBE": 1.04, "TASK": 1.66}, {"member": "Hf in place of all the outermost cations", "note": "It has doubts on spin and a band edge that may pin a lower method.", "r²SCAN+rVV10": 0.42, "PBEsol": 0.14, "LDA": 0.1, "RPBE": 0.2, "TASK": 0.55}, {"member": "Zr in place of all the outermost cations", "note": "It has doubts on spin, carriers that may spill into the film in r²SCAN+rVV10 and a band edge that may pin a lower method.", "r²SCAN+rVV10": 0.68, "PBEsol": 0.37, "LDA": 0.32, "RPBE": 0.45, "TASK": 0.83}, {"member": "no change", "note": "It has doubts on spin and a band edge that may pin a lower method.", "r²SCAN+rVV10": 0.39, "PBEsol": 0.18, "LDA": 0.14, "RPBE": 0.23, "TASK": 0.52}], "agreement": {"margin": 0.05, "all methods": {"on_each_member's_sign": {"agree": 4, "disagree": 0}, "on_each_pair's_order": {"agree": 5, "disagree": 0, "too_close_to_tell": 1}}, "PBEsol against r²SCAN+rVV10": {"on_each_member's_sign": {"agree": 4, "disagree": 0}, "on_each_pair's_order": {"agree": 5, "disagree": 0, "too_close_to_tell": 1}, "mean_difference": -0.293, "mean_absolute_difference_as_percent_of_the_mean_size": 41.3, "mean_absolute_difference_in_changes_between_members_as_percent_of_their_mean_size": 16.4}, "LDA against r²SCAN+rVV10": {"on_each_member's_sign": {"agree": 4, "disagree": 0}, "on_each_pair's_order": {"agree": 5, "disagree": 0, "too_close_to_tell": 1}, "mean_difference": -0.34, "mean_absolute_difference_as_percent_of_the_mean_size": 48.1, "mean_absolute_difference_in_changes_between_members_as_percent_of_their_mean_size": 18.6}, "RPBE against r²SCAN+rVV10": {"on_each_member's_sign": {"agree": 4, "disagree": 0}, "on_each_pair's_order": {"agree": 5, "disagree": 0, "too_close_to_tell": 1}, "mean_difference": -0.228, "mean_absolute_difference_as_percent_of_the_mean_size": 32.2, "mean_absolute_difference_in_changes_between_members_as_percent_of_their_mean_size": 13.8}, "TASK against r²SCAN+rVV10": {"on_each_member's_sign": {"agree": 4, "disagree": 0}, "on_each_pair's_order": {"agree": 5, "disagree": 0, "too_close_to_tell": 1}, "mean_difference": 0.182, "mean_absolute_difference_as_percent_of_the_mean_size": 25.8, "mean_absolute_difference_in_changes_between_members_as_percent_of_their_mean_size": 19.0}}}, {"quantity": "the upward polarisation in the film's middle, as a share of the bulk's at the same strain, after relaxing from the upward state", "methods_and_checks": ["Each is a shorted, periodic stack at 0 K, relaxed in r²SCAN+rVV10 in VASP from one domain, with interfaces that the learned potential PET-MAD proposed. The other methods are single points on that structure. The electrodes are strained onto the film, by amounts and in cells that can differ between members. An alloy is one ordered arrangement. A stack with an electrode of pure Fe, Co or Ni has collinear spin, and any other has no spin, even if it's magnetic. The barriers' changes on switching also miss our mark. Eight are a mean of 0.7 eV (130%) from measured ones, which is worse than guessing no change. SrRuO₃'s screening length on BaTiO₃ is 2.1 and 3.4 times two measured ones. An electrode twice as thick moved two stacks' changes by 0.05 eV (14 and 10%). Faces of nearly the same energy can have very different barriers, and the search can miss a lower one. Between HfO₂, Hf₀.₅Zr₀.₅O₂ and ZrO₂ on one electrode, beyond the usual shift between those films, 30% of the barriers differed by over 0.25 eV (14% of their mean), and the worst by 2.5 eV, which can reverse the change on switching. So such a difference may come from the face that was found, and not from the film or electrode."], "members": [{"member": "Al in place of all the outermost cations", "note": "Polarised downwards: Its polarisation reversed. It has doubts on spin and a band edge that may pin a lower method.", "r²SCAN+rVV10": 1.0}, {"member": "Hf in place of all the outermost cations", "note": "It has doubts on spin and a band edge that may pin a lower method.", "r²SCAN+rVV10": 0.68}, {"member": "Zr in place of all the outermost cations", "note": "It has doubts on spin, carriers that may spill into the film in r²SCAN+rVV10 and a band edge that may pin a lower method.", "r²SCAN+rVV10": 0.82}, {"member": "no change", "note": "It has doubts on spin and a band edge that may pin a lower method.", "r²SCAN+rVV10": 0.62}]}, {"quantity": "the downward polarisation in the film's middle, as a share of the bulk's at the same strain, after relaxing from the downward state", "methods_and_checks": ["Each is a shorted, periodic stack at 0 K, relaxed in r²SCAN+rVV10 in VASP from one domain, with interfaces that the learned potential PET-MAD proposed. The other methods are single points on that structure. The electrodes are strained onto the film, by amounts and in cells that can differ between members. An alloy is one ordered arrangement. A stack with an electrode of pure Fe, Co or Ni has collinear spin, and any other has no spin, even if it's magnetic. The barriers' changes on switching also miss our mark. Eight are a mean of 0.7 eV (130%) from measured ones, which is worse than guessing no change. SrRuO₃'s screening length on BaTiO₃ is 2.1 and 3.4 times two measured ones. An electrode twice as thick moved two stacks' changes by 0.05 eV (14 and 10%). Faces of nearly the same energy can have very different barriers, and the search can miss a lower one. Between HfO₂, Hf₀.₅Zr₀.₅O₂ and ZrO₂ on one electrode, beyond the usual shift between those films, 30% of the barriers differed by over 0.25 eV (14% of their mean), and the worst by 2.5 eV, which can reverse the change on switching. So such a difference may come from the face that was found, and not from the film or electrode."], "members": [{"member": "Al in place of all the outermost cations", "note": "Polarised downwards: Its polarisation reversed. It has doubts on spin and a band edge that may pin a lower method.", "r²SCAN+rVV10": -1.01}, {"member": "Hf in place of all the outermost cations", "note": "It has doubts on spin and a band edge that may pin a lower method.", "r²SCAN+rVV10": 0.72}, {"member": "Zr in place of all the outermost cations", "note": "It has doubts on spin, carriers that may spill into the film in r²SCAN+rVV10 and a band edge that may pin a lower method.", "r²SCAN+rVV10": 0.77}]}, {"quantity": "the electron barrier at the top electrode, with the polarisation pointing away from it, with HSE06's band edges, in eV", "methods_and_checks": ["Each is a shorted, periodic stack at 0 K, relaxed in r²SCAN+rVV10 in VASP from one domain, with interfaces that the learned potential PET-MAD proposed. The other methods are single points on that structure. The electrodes are strained onto the film, by amounts and in cells that can differ between members. An alloy is one ordered arrangement. A stack with an electrode of pure Fe, Co or Ni has collinear spin, and any other has no spin, even if it's magnetic. A barrier is the distance from the Fermi level to the film's band edge, extrapolated to its outermost cations along the straight line of the electrostatic potential at its middle's atoms, whose slope is the field. In a polar (001) fluorite that line is fitted with a tail from each face, which falls to 31% a plane, so its field is the one that the middle would have without the faces' distortions. The values with HSE06's edges are r²SCAN+rVV10's, moved by HSE06's shift of the edge in the film's bulk, so for one bulk their changes are r²SCAN+rVV10's own. These ideal interfaces miss our marks against measured ones, which are rough, oxidised and full of defects. Our 52 barriers with HSE06's edges are a mean of 0.6 eV (28%) off, counting three that we couldn't calculate as wholly wrong, and their changes between electrodes 0.47 eV (94%), with 71% of signs right. In GaN the Fermi level always came out too near the valence band, by up to 1.2 eV. In our own tests, HSE06 in the whole stack differed from its edges alone by a mean of 0.15 eV, and by up to 0.7 (25%). An electrode twice as thick moved two stacks' barriers by up to 0.07 eV (3%), and Quantum ESPRESSO matched VASP's PBEsol barriers to a mean of 0.01 eV (under 1%). Faces of nearly the same energy can have very different barriers, and the search can miss a lower one. Between HfO₂, Hf₀.₅Zr₀.₅O₂ and ZrO₂ on one electrode, beyond the usual shift between those films, 30% of the barriers differed by over 0.25 eV (14% of their mean), and the worst by 2.5 eV, which can reverse the change on switching. So such a difference may come from the face that was found, and not from the film or electrode."], "members": [{"member": "Hf in place of all the outermost cations", "note": "It has doubts on spin and a band edge that may pin a lower method.", "HSE06's edges on r²SCAN+rVV10's line-up": 1.41}, {"member": "Zr in place of all the outermost cations", "note": "It has doubts on spin, carriers that may spill into the film in r²SCAN+rVV10 and a band edge that may pin a lower method.", "HSE06's edges on r²SCAN+rVV10's line-up": 1.28}, {"member": "no change", "note": "It has doubts on spin and a band edge that may pin a lower method.", "HSE06's edges on r²SCAN+rVV10's line-up": 1.49}]}, {"quantity": "the electron barrier at the top electrode, with the polarisation pointing away from it, in eV", "methods_and_checks": ["Each is a shorted, periodic stack at 0 K, relaxed in r²SCAN+rVV10 in VASP from one domain, with interfaces that the learned potential PET-MAD proposed. The other methods are single points on that structure. The electrodes are strained onto the film, by amounts and in cells that can differ between members. An alloy is one ordered arrangement. A stack with an electrode of pure Fe, Co or Ni has collinear spin, and any other has no spin, even if it's magnetic. A barrier is the distance from the Fermi level to the film's band edge, extrapolated to its outermost cations along the straight line of the electrostatic potential at its middle's atoms, whose slope is the field. In a polar (001) fluorite that line is fitted with a tail from each face, which falls to 31% a plane, so its field is the one that the middle would have without the faces' distortions. These ideal interfaces miss our marks against measured ones, which are rough, oxidised and full of defects. Our 52 barriers with HSE06's edges are a mean of 0.6 eV (28%) off, counting three that we couldn't calculate as wholly wrong, and their changes between electrodes 0.47 eV (94%), with 71% of signs right. In GaN the Fermi level always came out too near the valence band, by up to 1.2 eV. In our own tests, HSE06 in the whole stack differed from its edges alone by a mean of 0.15 eV, and by up to 0.7 (25%). An electrode twice as thick moved two stacks' barriers by up to 0.07 eV (3%), and Quantum ESPRESSO matched VASP's PBEsol barriers to a mean of 0.01 eV (under 1%). Faces of nearly the same energy can have very different barriers, and the search can miss a lower one. Between HfO₂, Hf₀.₅Zr₀.₅O₂ and ZrO₂ on one electrode, beyond the usual shift between those films, 30% of the barriers differed by over 0.25 eV (14% of their mean), and the worst by 2.5 eV, which can reverse the change on switching. So such a difference may come from the face that was found, and not from the film or electrode."], "members": [{"member": "Hf in place of all the outermost cations", "note": "It has doubts on spin and a band edge that may pin a lower method.", "r²SCAN+rVV10": 1.02, "PBEsol": 0.72, "LDA": 0.68, "RPBE": 0.81, "TASK": 1.25}, {"member": "Zr in place of all the outermost cations", "note": "It has doubts on spin, carriers that may spill into the film in r²SCAN+rVV10 and a band edge that may pin a lower method.", "r²SCAN+rVV10": 0.89, "PBEsol": 0.61, "LDA": 0.58, "RPBE": 0.69, "TASK": 1.1}, {"member": "no change", "note": "It has doubts on spin and a band edge that may pin a lower method.", "r²SCAN+rVV10": 1.1, "PBEsol": 0.82, "LDA": 0.78, "RPBE": 0.89, "TASK": 1.31}], "agreement": {"margin": 0.05, "all methods": {"on_each_member's_sign": {"agree": 3, "disagree": 0}, "on_each_pair's_order": {"agree": 3, "disagree": 0}}, "PBEsol against r²SCAN+rVV10": {"on_each_member's_sign": {"agree": 3, "disagree": 0}, "on_each_pair's_order": {"agree": 3, "disagree": 0}, "mean_difference": -0.287, "mean_absolute_difference_as_percent_of_the_mean_size": 28.6, "mean_absolute_difference_in_changes_between_members_as_percent_of_their_mean_size": 9.5}, "LDA against r²SCAN+rVV10": {"on_each_member's_sign": {"agree": 3, "disagree": 0}, "on_each_pair's_order": {"agree": 3, "disagree": 0}, "mean_difference": -0.323, "mean_absolute_difference_as_percent_of_the_mean_size": 32.2, "mean_absolute_difference_in_changes_between_members_as_percent_of_their_mean_size": 14.3}, "RPBE against r²SCAN+rVV10": {"on_each_member's_sign": {"agree": 3, "disagree": 0}, "on_each_pair's_order": {"agree": 3, "disagree": 0}, "mean_difference": -0.207, "mean_absolute_difference_as_percent_of_the_mean_size": 20.6, "mean_absolute_difference_in_changes_between_members_as_percent_of_their_mean_size": 4.8}, "TASK against r²SCAN+rVV10": {"on_each_member's_sign": {"agree": 3, "disagree": 0}, "on_each_pair's_order": {"agree": 3, "disagree": 0}, "mean_difference": 0.217, "mean_absolute_difference_as_percent_of_the_mean_size": 21.6, "mean_absolute_difference_in_changes_between_members_as_percent_of_their_mean_size": 9.5}}}, {"quantity": "the top electrode's electron barrier with the polarisation pointing away from it, less that with it pointing towards it, in eV", "methods_and_checks": ["Each is a shorted, periodic stack at 0 K, relaxed in r²SCAN+rVV10 in VASP from one domain, with interfaces that the learned potential PET-MAD proposed. The other methods are single points on that structure. The electrodes are strained onto the film, by amounts and in cells that can differ between members. An alloy is one ordered arrangement. A stack with an electrode of pure Fe, Co or Ni has collinear spin, and any other has no spin, even if it's magnetic. A barrier is the distance from the Fermi level to the film's band edge, extrapolated to its outermost cations along the straight line of the electrostatic potential at its middle's atoms, whose slope is the field. In a polar (001) fluorite that line is fitted with a tail from each face, which falls to 31% a plane, so its field is the one that the middle would have without the faces' distortions. A cubic electrode on a perovskite starts from one registry in both polarities, and otherwise each polarity has its own lowest interfaces. A change in their bonding can outweigh the imperfect screening, and reverse the sign. The barriers' changes on switching also miss our mark. Eight are a mean of 0.7 eV (130%) from measured ones, which is worse than guessing no change. SrRuO₃'s screening length on BaTiO₃ is 2.1 and 3.4 times two measured ones. An electrode twice as thick moved two stacks' changes by 0.05 eV (14 and 10%). Faces of nearly the same energy can have very different barriers, and the search can miss a lower one. Between HfO₂, Hf₀.₅Zr₀.₅O₂ and ZrO₂ on one electrode, beyond the usual shift between those films, 30% of the barriers differed by over 0.25 eV (14% of their mean), and the worst by 2.5 eV, which can reverse the change on switching. So such a difference may come from the face that was found, and not from the film or electrode."], "members": [{"member": "Hf in place of all the outermost cations", "note": "It has doubts on spin and a band edge that may pin a lower method.", "r²SCAN+rVV10": 0.59, "PBEsol": 0.58, "LDA": 0.59, "RPBE": 0.6, "TASK": 0.7}, {"member": "Zr in place of all the outermost cations", "note": "It has doubts on spin, carriers that may spill into the film in r²SCAN+rVV10 and a band edge that may pin a lower method.", "r²SCAN+rVV10": 0.2, "PBEsol": 0.24, "LDA": 0.26, "RPBE": 0.24, "TASK": 0.26}, {"member": "no change", "note": "It has doubts on spin and a band edge that may pin a lower method.", "r²SCAN+rVV10": 0.71, "PBEsol": 0.64, "LDA": 0.64, "RPBE": 0.66, "TASK": 0.8}], "agreement": {"margin": 0.05, "all methods": {"on_each_member's_sign": {"agree": 3, "disagree": 0}, "on_each_pair's_order": {"agree": 2, "disagree": 0, "too_close_to_tell": 1}}, "PBEsol against r²SCAN+rVV10": {"on_each_member's_sign": {"agree": 3, "disagree": 0}, "on_each_pair's_order": {"agree": 3, "disagree": 0}, "mean_difference": -0.0133, "mean_absolute_difference_as_percent_of_the_mean_size": 8.0, "mean_absolute_difference_in_changes_between_members_as_percent_of_their_mean_size": 21.6}, "LDA against r²SCAN+rVV10": {"on_each_member's_sign": {"agree": 3, "disagree": 0}, "on_each_pair's_order": {"agree": 2, "disagree": 0, "too_close_to_tell": 1}, "mean_difference": -0.00333, "mean_absolute_difference_as_percent_of_the_mean_size": 8.7, "mean_absolute_difference_in_changes_between_members_as_percent_of_their_mean_size": 25.5}, "RPBE against r²SCAN+rVV10": {"on_each_member's_sign": {"agree": 3, "disagree": 0}, "on_each_pair's_order": {"agree": 3, "disagree": 0}, "mean_difference": 0.0, "mean_absolute_difference_as_percent_of_the_mean_size": 6.7, "mean_absolute_difference_in_changes_between_members_as_percent_of_their_mean_size": 17.6}, "TASK against r²SCAN+rVV10": {"on_each_member's_sign": {"agree": 3, "disagree": 0}, "on_each_pair's_order": {"agree": 3, "disagree": 0}, "mean_difference": 0.0867, "mean_absolute_difference_as_percent_of_the_mean_size": 17.3, "mean_absolute_difference_in_changes_between_members_as_percent_of_their_mean_size": 9.8}}}, {"quantity": "the top electrode's effective screening length, in Å", "methods_and_checks": ["Each is a shorted, periodic stack at 0 K, relaxed in r²SCAN+rVV10 in VASP from one domain, with interfaces that the learned potential PET-MAD proposed. The other methods are single points on that structure. The electrodes are strained onto the film, by amounts and in cells that can differ between members. An alloy is one ordered arrangement. A stack with an electrode of pure Fe, Co or Ni has collinear spin, and any other has no spin, even if it's magnetic. A barrier is the distance from the Fermi level to the film's band edge, extrapolated to its outermost cations along the straight line of the electrostatic potential at its middle's atoms, whose slope is the field. In a polar (001) fluorite that line is fitted with a tail from each face, which falls to 31% a plane, so its field is the one that the middle would have without the faces' distortions. The effective screening length is ε₀ times the barrier's change on switching, over the displacement field's. A cubic electrode on a perovskite starts from one registry in both polarities, and otherwise each polarity has its own lowest interfaces. A change in their bonding can outweigh the imperfect screening, and reverse the sign. The barriers' changes on switching also miss our mark. Eight are a mean of 0.7 eV (130%) from measured ones, which is worse than guessing no change. SrRuO₃'s screening length on BaTiO₃ is 2.1 and 3.4 times two measured ones. An electrode twice as thick moved two stacks' changes by 0.05 eV (14 and 10%). Faces of nearly the same energy can have very different barriers, and the search can miss a lower one. Between HfO₂, Hf₀.₅Zr₀.₅O₂ and ZrO₂ on one electrode, beyond the usual shift between those films, 30% of the barriers differed by over 0.25 eV (14% of their mean), and the worst by 2.5 eV, which can reverse the change on switching. So such a difference may come from the face that was found, and not from the film or electrode."], "members": [{"member": "Hf in place of all the outermost cations", "note": "It has doubts on spin and a band edge that may pin a lower method.", "r²SCAN+rVV10": 0.115}, {"member": "Zr in place of all the outermost cations", "note": "It has doubts on spin, carriers that may spill into the film in r²SCAN+rVV10 and a band edge that may pin a lower method.", "r²SCAN+rVV10": 0.034}, {"member": "no change", "note": "It has doubts on spin and a band edge that may pin a lower method.", "r²SCAN+rVV10": 0.156}]}, {"quantity": "the built-in voltage, as the top's electron barrier less the bottom's at no displacement field, in V", "methods_and_checks": ["Each is a shorted, periodic stack at 0 K, relaxed in r²SCAN+rVV10 in VASP from one domain, with interfaces that the learned potential PET-MAD proposed. The other methods are single points on that structure. The electrodes are strained onto the film, by amounts and in cells that can differ between members. An alloy is one ordered arrangement. A stack with an electrode of pure Fe, Co or Ni has collinear spin, and any other has no spin, even if it's magnetic. A barrier is the distance from the Fermi level to the film's band edge, extrapolated to its outermost cations along the straight line of the electrostatic potential at its middle's atoms, whose slope is the field. In a polar (001) fluorite that line is fitted with a tail from each face, which falls to 31% a plane, so its field is the one that the middle would have without the faces' distortions. The four built-in voltages that we checked against measurements were a mean of 1.3 V (about 190%) off, and two had the wrong sign. Faces of nearly the same energy can have very different barriers, and the search can miss a lower one. Between HfO₂, Hf₀.₅Zr₀.₅O₂ and ZrO₂ on one electrode, beyond the usual shift between those films, 30% of the barriers differed by over 0.25 eV (14% of their mean), and the worst by 2.5 eV, which can reverse the change on switching. So such a difference may come from the face that was found, and not from the film or electrode."], "members": [{"member": "Hf in place of all the outermost cations", "note": "It has doubts on spin and a band edge that may pin a lower method.", "r²SCAN+rVV10": -0.03, "PBEsol": -0.08, "LDA": -0.08, "RPBE": -0.07, "TASK": -0.04}, {"member": "Zr in place of all the outermost cations", "note": "It has doubts on spin, carriers that may spill into the film in r²SCAN+rVV10 and a band edge that may pin a lower method.", "r²SCAN+rVV10": 0.06, "PBEsol": 0.01, "LDA": 0.01, "RPBE": 0.03, "TASK": 0.06}], "agreement": {"margin": 0.05, "all methods": {"on_each_member's_sign": {"agree": 0, "disagree": 0, "too_close_to_tell": 2}, "on_each_pair's_order": {"agree": 1, "disagree": 0}}, "PBEsol against r²SCAN+rVV10": {"on_each_member's_sign": {"agree": 0, "disagree": 0, "too_close_to_tell": 2}, "on_each_pair's_order": {"agree": 1, "disagree": 0}, "mean_difference": -0.05, "mean_absolute_difference_as_percent_of_the_mean_size": null, "mean_absolute_difference_in_changes_between_members_as_percent_of_their_mean_size": 0.0}, "LDA against r²SCAN+rVV10": {"on_each_member's_sign": {"agree": 0, "disagree": 0, "too_close_to_tell": 2}, "on_each_pair's_order": {"agree": 1, "disagree": 0}, "mean_difference": -0.05, "mean_absolute_difference_as_percent_of_the_mean_size": null, "mean_absolute_difference_in_changes_between_members_as_percent_of_their_mean_size": 0.0}, "RPBE against r²SCAN+rVV10": {"on_each_member's_sign": {"agree": 0, "disagree": 0, "too_close_to_tell": 2}, "on_each_pair's_order": {"agree": 1, "disagree": 0}, "mean_difference": -0.035, "mean_absolute_difference_as_percent_of_the_mean_size": null, "mean_absolute_difference_in_changes_between_members_as_percent_of_their_mean_size": 11.1}, "TASK against r²SCAN+rVV10": {"on_each_member's_sign": {"agree": 1, "disagree": 0, "too_close_to_tell": 1}, "on_each_pair's_order": {"agree": 1, "disagree": 0}, "mean_difference": -0.005, "mean_absolute_difference_as_percent_of_the_mean_size": null, "mean_absolute_difference_in_changes_between_members_as_percent_of_their_mean_size": 11.1}}}, {"quantity": "the energy polarised upwards less downwards, in J/m²", "methods_and_checks": ["Each is a shorted, periodic stack at 0 K, relaxed in r²SCAN+rVV10 in VASP from one domain, with interfaces that the learned potential PET-MAD proposed. The other methods are single points on that structure. The electrodes are strained onto the film, by amounts and in cells that can differ between members. An alloy is one ordered arrangement. A stack with an electrode of pure Fe, Co or Ni has collinear spin, and any other has no spin, even if it's magnetic. These energies have no measured values to be checked against. Faces of nearly the same energy can have very different barriers, and the search can miss a lower one. Between HfO₂, Hf₀.₅Zr₀.₅O₂ and ZrO₂ on one electrode, beyond the usual shift between those films, 30% of the barriers differed by over 0.25 eV (14% of their mean), and the worst by 2.5 eV, which can reverse the change on switching. So such a difference may come from the face that was found, and not from the film or electrode."], "members": [{"member": "Hf in place of all the outermost cations", "note": "It has doubts on spin and a band edge that may pin a lower method.", "r²SCAN+rVV10": 0.04, "PBEsol": 0.03, "LDA": 0.03, "RPBE": 0.04}, {"member": "Zr in place of all the outermost cations", "note": "It has doubts on spin, carriers that may spill into the film in r²SCAN+rVV10 and a band edge that may pin a lower method.", "r²SCAN+rVV10": 0.01, "PBEsol": 0.01, "LDA": 0.04, "RPBE": -0.06}], "agreement": {"margin": 0.03, "all methods": {"on_each_member's_sign": {"agree": 0, "disagree": 1, "too_close_to_tell": 1}, "on_each_pair's_order": {"agree": 0, "disagree": 0, "too_close_to_tell": 1}}, "PBEsol against r²SCAN+rVV10": {"on_each_member's_sign": {"agree": 0, "disagree": 0, "too_close_to_tell": 2}, "on_each_pair's_order": {"agree": 0, "disagree": 0, "too_close_to_tell": 1}, "mean_difference": -0.005, "mean_absolute_difference_as_percent_of_the_mean_size": null, "mean_absolute_difference_in_changes_between_members_as_percent_of_their_mean_size": null}, "LDA against r²SCAN+rVV10": {"on_each_member's_sign": {"agree": 0, "disagree": 0, "too_close_to_tell": 2}, "on_each_pair's_order": {"agree": 0, "disagree": 0, "too_close_to_tell": 1}, "mean_difference": 0.01, "mean_absolute_difference_as_percent_of_the_mean_size": null, "mean_absolute_difference_in_changes_between_members_as_percent_of_their_mean_size": null}, "RPBE against r²SCAN+rVV10": {"on_each_member's_sign": {"agree": 1, "disagree": 0, "too_close_to_tell": 1}, "on_each_pair's_order": {"agree": 0, "disagree": 0, "too_close_to_tell": 1}, "mean_difference": -0.035, "mean_absolute_difference_as_percent_of_the_mean_size": null, "mean_absolute_difference_in_changes_between_members_as_percent_of_their_mean_size": null}}}]}